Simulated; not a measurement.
{"formula": "C9H9F3N2O3S", "space_group": "P2_1", "property": "effective masses", "method": {"name": "r²SCAN+rVV10 without spin–orbit coupling or phonons, as the bare bands' conductivity masses, averaged over each edge's carriers at 300 K", "program": "The DFT code and BoltzTraP2 26.3.1"}, "notes": ["A carrier's mass is the harmonic mean over directions.", "The distance to the next band is the least at one k-point, among the states within 0.1 eV of the edge.", "A density-of-states mass gives the effective density of states at 300 K, and can lie under the conductivity mass where a band isn't parabolic.", "Values are capped at 50 mₑ. A heavier mass is only rough, and the interpolation's noise can make it far too light.", "Coordinates of k are in the reciprocal axes of the conventional cell.", "The remaining notes are on the crystal's structure and ground state.", "In a crystal of molecules, the gap in r²SCAN+rVV10 was typically 35 to 45% narrower than by G₀W₀ in our tests."], "values": {"electron_mass_mₑ": 44, "electron_masses_by_direction_mₑ": {"along a": 20, "along b": "over 50", "normal to the ab plane": "over 50"}, "electron_density_of_states_mass_mₑ": 22, "effective_density_of_conduction_states_at_300_K_per_cm3": 2.5e+21, "conduction_bottom_at": "zone-boundary point k = (0.5, 0, 0)", "distance_to_the_next_conduction_band_eV": 0.0, "hole_mass_mₑ": 20, "hole_masses_by_direction_mₑ": {"along b": 12, "normal to the bc plane": 24, "along c": 36}, "hole_density_of_states_mass_mₑ": 13, "effective_density_of_valence_states_at_300_K_per_cm3": 1.2e+21, "valence_top_at": "near k = (0.39, 0, 0.39)", "distance_to_the_next_valence_band_eV": 0.0}, "structure": {"cell": {"a": 6.76, "b": 9.688, "c": 8.101, "beta": 99.53}, "sites": [["C", "2a", 0.0391, 0, 0.1071], ["C", "2a", 0.1698, 0.4901, 0.8457], ["C", "2a", 0.1687, 0.4786, 0.6569], ["C", "2a", 0.2464, 0.6274, 0.1085], ["C", "2a", 0.2889, 0.6109, 0.9289], ["C", "2a", 0.3147, 0.4003, 0.2478], ["C", "2a", 0.3695, 0.8587, 0.5672], ["C", "2a", 0.438, 0.3146, 0.3471], ["C", "2a", 0.4425, 0.085, 0.7028], ["H", "2a", 0.0982, 0.8984, 0.0853], ["H", "2a", 0.1198, 0.6545, 0.5321], ["H", "2a", 0.1425, 0.0536, 0.203], ["H", "2a", 0.1154, 0.3757, 0.6173], ["H", "2a", 0.1669, 0.3686, 0.1866], ["H", "2a", 0.1848, 0.0293, 0.5455], ["H", "2a", 0.2462, 0.3973, 0.9015], ["H", "2a", 0.2878, 0.7306, 0.1548], ["H", "2a", 0.3225, 0.4885, 0.6324], ["O", "2a", 0.0409, 0.5765, 0.5625], ["O", "2a", 0.2516, 0.787, 0.47], ["O", "2a", 0.3899, 0.2026, 0.7258], ["N", "2a", 0.324, 0.9923, 0.6028], ["N", "2a", 0.3709, 0.5332, 0.2231], ["S", "2a", 0.0199, 0.102, 0.9124], ["F", "2a", 0.2347, 0.7329, 0.8466], ["F", "2a", 0.3855, 0.1837, 0.3679], ["F", "2a", 0.4891, 0.5951, 0.9269]], "relaxed_in": "r²SCAN+rVV10", "starting_structure": "a measured one from the Crystallography Open Database"}, "ground_state": {"method": "r²SCAN+rVV10", "program": "dft", "energy_above_hull_meV_per_atom": 269, "magnetic_order": "none"}, "notes_on_the_results": {"notes": ["Electrons, whose edge lies at the zone-boundary point k = (0.5, 0, 0): 20.4 mₑ along a, 77 along b and 160 normal to the ab plane, with a harmonic mean of 44.0. Their density-of-states mass, with all bands and valleys, is 21.6 mₑ. At the edge's own wavevector, the next band lies 0.03 eV higher. Among the states within 0.1 eV of the edge, that vertical distance falls to zero.", "The remaining notes are on the crystal's structure and ground state.", "Its volume ends 5% smaller than in the measured structure from which it began. The calculation leaves out thermal and zero-point expansion."], "on_the_method": {"known_error": "We have no test on crystals of molecules or on bands as narrow as its electrons' and holes', whose masses depend strongly on the functional, and whose real carriers often hop as small polarons."}}, "run_times": {"this_property": ["r²SCAN+rVV10 single point with band energies, 6 runs (54 atoms, 20 k-points): from 16 s (bands at 1 k-point) to 4.8 min (bands at 320 k-points) on 16 vCPUs, summing to 10 min.", "BoltzTraP2, band interpolation and Boltzmann transport (54 atoms, 6 bands, 183 irreducible k-points): 5 s on 4 vCPUs (AMD EPYC).", "Together these used 2.7 vCPU-hours."]}}